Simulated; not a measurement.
{"formula": "C12H12Cl4N2O2Pu", "space_group": "P-1", "property": "magnetic ground state among collinear orders", "method": {"name": "r²SCAN+rVV10", "program": "dft", "known_error": "On compounds of Ce, Yb and the actinides in our tests, it told rightly whether a magnet has a net moment or is an antiferromagnet in 29 of 41, and gave moments to 30 of 43 that have no magnetic order."}, "notes": ["The moments are spins alone, and a site's is that within a sphere whose radius is about 0.4 of its atom's shortest bond.", "The values with spin–orbit coupling rest on a further run, with no atom moved and the spins started along c. All the others leave it out. A small change in an actinide's spin doesn't show that the coupling matters little.", "A partly filled 5f shell has several states in r²SCAN, and a calculation can end in one that is up to 0.1 eV per atom above the lowest, with another gap and another ranking of the magnetic orders.", "The moments on plutonium are the spins alone, without the orbital moment, which opposes the spin and is usually as large or larger. The real moments on plutonium, and their order, may be quite different, or they may vanish.", "r²SCAN puts the filled 5f levels of plutonium too high and the empty ones too low, so the real gap may be much wider than r²SCAN's."], "caution": "Some of these results are doubtful; see the notes after them.", "structure": {"cell": {"a": 6.848, "b": 8.126, "c": 8.227, "alpha": 80.94, "beta": 74.99, "gamma": 65.7}, "sites": [["N", "2i", 0.44, 0.3105, 0.7614], ["H", "2i", 0.1045, 0.7751, 0.5366], ["H", "2i", 0.1502, 0.3211, 0.416], ["H", "2i", 0.2654, 0.5284, 0.9113], ["H", "2i", 0.3332, 0.2499, 0.8197], ["H", "2i", 0.3839, 0.9023, 0.3934], ["H", "2i", 0.4686, 0.3233, 0.2171], ["Pu", "1a", 0, 0, 0], ["C", "2i", 0.0999, 0.458, 0.4514], ["C", "2i", 0.2374, 0.7039, 0.4364], ["C", "2i", 0.2589, 0.5399, 0.3838], ["C", "2i", 0.39, 0.7765, 0.3605], ["C", "2i", 0.409, 0.4695, 0.8134], ["C", "2i", 0.4429, 0.452, 0.2588], ["O", "2i", 0.2184, 0.8007, 0.0357], ["Cl", "2i", 0.1577, 0.2011, 0.113], ["Cl", "2i", 0.237, 0.0359, 0.6956]], "relaxed_in": "r²SCAN+rVV10", "starting_structure": "a measured one from the Crystallography Open Database"}, "values": {"magnetic_order": "ferromagnetic", "kind_of_order_is_decided_in_this_method": false, "net_moment_μB_per_formula_unit": 2.0, "magnetisation_T": 0.058, "site_moments_μB": {"Pu": 1.62, "O": -0.1}, "with_spin_orbit": {"sizes_of_spin_moments_μB": {"Pu": 1.47}, "net_spin_moment_μB_per_formula_unit": 1.85}, "without_it_on_the_same_k_points": {"sizes_of_spin_moments_μB": {"Pu": 1.62}, "net_spin_moment_μB_per_formula_unit": 2.0}, "list_of_orders": [{"order": "spins opposed in all of the Pu–Pu pairs at 6.85 Å, all at 8.13 Å and none at 8.23 Å", "energy_meV_per_magnetic_atom": -4.7}, {"order": "spins opposed in all of the Pu–Pu pairs at 6.85 Å, all at 8.13 Å and all at 8.23 Å", "energy_meV_per_magnetic_atom": -0.7}, {"order": "spins opposed in none of the Pu–Pu pairs at 6.85 Å, none at 8.13 Å and all at 8.23 Å", "energy_meV_per_magnetic_atom": -0.7}, {"order": "spins opposed in none of the Pu–Pu pairs at 6.85 Å, all at 8.13 Å and all at 8.23 Å", "energy_meV_per_magnetic_atom": -0.7}, {"order": "parallel spins", "energy_meV_per_magnetic_atom": 0}]}, "ground_state": {"method": "r²SCAN+rVV10", "program": "dft", "energy_above_hull_meV_per_atom": 230}, "notes_on_the_results": {"notes": ["By their coarse meshes of k-points, the list's energies can be several meV off.", "The magnetic order is undecided, since the lowest states are too close to rank with confidence. One of them has opposed spins and no net moment, and the values are for another.", "This is the lowest state found from nine collinear starts. The list's distances and energies, per Pu, are from rougher runs with fewer k-points, on the structure relaxed from parallel spins. With the two compared states relaxed and with the full k-points, the best other state lies within 0.1 meV per Pu of it. The list leaves out further states, from −0.6 up."]}}